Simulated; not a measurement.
{"formula": "Sc2Co", "space_group": "I4/mcm", "property": "electric field gradients and quadrupole couplings", "method": {"name": "r²SCAN", "program": "dft", "known_error": "In our tests on 74 crystals, none a known magnet or with a U, 83 quadrupole couplings lay typically 10% from the measured ones, but small ones can be far off, and in four salts with nearly degenerate d orbitals Fe's Mössbauer splittings were mostly 1.6 to 3 times too large."}, "notes": ["The gradients are for atoms at rest. Vzz is the tensor's principal value of largest size. A coupling is the size of eQVzz/h, for the isotope's tabulated quadrupole moment Q (Stone, IAEA, INDC(NDS)-0833, 2021).", "The gradients are those of the magnetic state, whose order, uneven filling of the orbitals or slight distortion can give a site a gradient or an asymmetry that the structure's symmetry forbids. Where it makes a site's atoms differ, the largest is given. An NQR line leaves out the hyperfine field of that order, which would split it.", "The remaining notes are on the crystal's structure and ground state.", "r²SCAN puts the magnetic metals Cr, Fe and Co too low in energy beside many of their compounds, so one that has been made can seem unstable, most of all where that element is among its competing phases.", "r²SCAN can give a metal moments that are too large, or that the real one lacks, and can choose the wrong order."], "caution": "Some of these results are doubtful; see the notes after them.", "structure": {"cell": {"a": 6.324, "c": 5.623}, "sites": [["Sc", "8h", 0.1799, 0.6799, 0], ["Co", "4a", 0, 0, 0.25]], "relaxed_in": "r²SCAN", "starting_structure": "a measured one from the Crystallography Open Database"}, "values": {"sites": {"Sc": {"Vzz_1e21_V_per_m2": -4.22, "asymmetry": 0.86, "Vzz_axis": "at right angles to c", "isotope": "45Sc", "quadrupole_coupling_size_MHz": 22.4, "highest_NQR_line_MHz": 4.43}, "Co": {"Vzz_1e21_V_per_m2": -5.4, "asymmetry": 0.0, "isotope": "59Co", "quadrupole_coupling_size_MHz": 54.8, "highest_NQR_line_MHz": 11.7}}}, "ground_state": {"method": "r²SCAN", "program": "dft", "energy_above_hull_meV_per_atom": 63, "magnetic_order": "antiferromagnetic"}, "notes_on_the_results": {"notes": ["At Co, a coarser mesh of k-points may change the gradient by up to a quarter, or by 0.04 × 10²¹ V/m² where it is small.", "Where the asymmetry is near 1, Vzz's sign and axis say little.", "The remaining notes are on the crystal's structure and ground state.", "Learned potentials relaxed some other structures of this formula and put them higher, and DFT didn't calculate them, so one may still be lower."]}, "run_times": {"this_property": ["r²SCAN single point with electric field gradients, 2 runs (12 atoms, spin-polarised): 29 s (384 k-points) and 67 s (784 k-points) on 16 vCPUs (AMD EPYC)."]}}